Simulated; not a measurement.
{"film": "Rh", "face": "Rh(211)", "precursor": "Rh(acac)(cod)", "co_reactants": ["HCOOH"], "abbreviations": {"Hacac": "acetylacetone (enol), C5H8O2", "acac": "acetylacetonate, C5H7O2", "cod": "1,5-cyclooctadiene, C8H12"}, "about": "A calculated cycle of thermal atomic layer deposition (ALD), in growth on one face of the film itself, so it says nothing of nucleation on another material. Its values are calculated, and use a measurement only where they say so. The precursor and the process may never have been tried, and volatility wasn't calculated. * marks an adsorbed species, (g) a gas and (s) a solid. Formulas show which atoms are joined, and no multiple bonds.", "caveat": "In rev-vdW-DF2's tests of this slab with Cl, CO and an adatom, a finer k-mesh than the energies' moved an energy of adsorption by up to 0.02 eV (1.3%), a wider cell (where the site was the same) by 0.006 eV (0.4%), and more held layers by 0.03 eV (1.7%), where the percentages are of those energies' mean size. The clean slab has no moment in rev-vdW-DF2, but r²SCAN+rVV10 has a magnetic state that is 2 meV an atom lower, which isn't used.", "series": ["Thermal ALD on Rh(211) with HCOOH, in which the metal's precursor changes", "Thermal ALD on Rh(211) from Rh(acac)(cod), in which the co-reactant changes", "Thermal ALD from Rh(acac)(cod) and HCOOH, in which the film or its face changes"], "conditions": "Rh(acac)(cod) at 10 Pa for 2 s, then HCOOH at 100 Pa for 10 s, each followed by 5 s in vacuum.", "method": {"slab": "The slab was cut from the crystal at rev-vdW-DF2's lattice (a = 3.811 Å), and is 8.4 Å thick, with its lowest 50% of atoms held. It has (111) terraces three atoms wide, between (100) steps.", "dft": "Plane-wave PAW DFT in our DFT code. Each adsorbed fragment and each step was calculated alone on a slab about 11 to 14 Å wide. Learned potentials proposed poses and paths, and rev-vdW-DF2 gave the structures and the adsorbates' harmonic vibrations. r²SCAN+rVV10, optB88-vdW and RPBE are single points on those. optB88-vdW is close kin to rev-vdW-DF2, so their agreement shows little. RPBE has no dispersion, and can leave a molecule unbound on those structures, which acts as a false barrier to its landing, so its kinetics means little for bulky precursors.", "network": "The steps were listed by rule: the loss of each ligand, the scissions of small fragments, chosen transfers of H and of ligands, and the ways to volatile products. A step outside that list may be faster. A metal complex or silane that any of our cycles doses is taken only in the pose in which it lands, even where a step makes it on the face. Some have a form that is lower by 0.2 to about 2 eV, so such a step can be far too slow. A larger ligand breaks down only by the one or two routes that a rough search with the learned potential PET-MAD found easiest, and takes H in one order. That choice matters: for one Ru precursor, adding other cycles' carbon fragments cut the growth 7 to 600 times, and the precursor's own deposition thousands of times.", "rates": "Harmonic transition-state theory, on the adsorbates' own modes less a saddle's lowest, with those under 50 cm⁻¹ raised to that, and ideal gases with their full entropy. There's no tunnelling, and equivalent paths count once. Diffusion and a molecule's landing in its adsorbed state are assumed to have no barrier. An atom joins or leaves a solid, with no barrier, as a bare adatom. On a flat face a lone one usually lies well above the solid, so the last ligand may leave more easily at a real step or island. A metal atom can also do so with one of the face's O, as at a kink, and in a further run with one halogen. Either can give etching, which may or may not be real. Where DFT's layers of a compound film's own elements, or of Al or Zn, gather into islands, atoms also pass straight between those and the solids, which can speed etching as well as growth, though a step's values are a lone adatom's. Other atoms first have to leave theirs.", "simulation": "Our own mean-field rate equations, with 15 sites a nm² and nothing fitted to measurements, ran from the clean face for up to 100 cycles. Residues can go on building up for thousands, so even a growth that isn't marked as still changing may later fall, or stop. By-products never return, one with a metal, Si or B but no C or H leaves no faster than its vapour pressure in that functional allows (where it isn't also a reactant, and the calculated solids and 100 Pa of O2 can make it up; RPBE's is often many powers of ten above the others', and can give false etching), and the face keeps its structure. In a cycle, residues stay on top and block the face, and a solid that their chemical potentials favour is only noted. The precursor was also run by itself, on the steps that all its cycles on this face share, and once more with its metal's carbides, nitrides, oxides and phosphides free to grow and one atomic layer of the film within reach. Any carbon of its own can also become graphite, with no barrier, in a third such run, and in no other. In those three its own O, and its N except on a nitride, are crowded as its other fragments are. No other solid has a surface of its own, so the model can miss the growth of an oxide that ends a real window. The cycles ended sooner only where they repeated exactly, or were very slow to integrate. Any others are marked as still changing if their deposit varied by over 5% plus 0.005 atoms a nm² in the last 30, unless they swing. A swing's mean can depend on the time steps. Bare foreign adatoms that are under 1e-20 a site name no solid, unless the face also holds islands of them, or bare carbon chains.", "crowding": "A fragment's binding weakens as in DFT's layers of it, or of one with the same two or more atoms other than H, and steeply beyond the densest, which a small cell can make too sharp for a large ligand. Any other, and NH3, is raised by the layer's spreading pressure times its van der Waals footprint, and if it's volatile by at most its binding. Any attraction in DFT's layers is left out, unless single atoms gather into islands. A gas with a calculated vapour pressure counts as volatile above 1e-4 Pa, a sharp switch that can itself start or stop the growth. Only this cycle's own layers lend their curves, so another cycle on this face may crowd the same fragment differently. A molecule that may lie on top of the layer takes almost no room, so one that evaporates slowly can pile up past a layer. A metal complex's saddle is raised as its reactants are, and any other by the mean of its two sides. There are no hydrogen bonds between unlike species, so NH3 and H2O are hindered too much. In 5678 of our rev-vdW-DF2 calculations of a fragment or a saddle in a layer of another, made after this rule was chosen, the mean rise was 0.52 eV, and 0.80 eV by this rule, whose mean error was 0.50 eV (77% of the rises' mean size). 40% of those layers were of O, CO, Cl or F, and 75% on pure metals. A full layer can jam, since a step's products need their whole size in it, which can give a false lack of growth. Growth can be very sensitive to those sizes: making one residue 7% smaller cut one cycle's a hundredfold, and giving fragments that differ only in H their own sizes, in place of one, moved some onsets by over 200 K, in several functionals alike. The model also assumes that H crowds only H, that bare metal atoms crowd only each other, that a co-reactant's own O, N, halogen, Si, B, Al or Zn species crowd only each other (but for O beside a halide or oxide precursor), and that all the rest crowd each other. In DFT's layers those groups do crowd each other. The assumption stands in for a real layer's defects and for reactions on top of it, so the groups' amounts can add up to more than a real face holds. One further run has a single group. Where a layer was calculated in two cells, and its lone fragment binds more strongly in the wider one than in the narrower, that gain is left out, as is any smaller repulsion."}, "checks_against_measurements": ["This model missed our pass mark against published processes (70% of each outcome right, and temperatures within 50 K, better than guessing their median and 75% in order). So did an earlier version, whose cases guided its changes. It ran at its own doses, on flat faces, and is fitted to no case, but wasn't built blind to any. Growth counted, self-limited or not, at any temperature that the paper tried, unless one foreign solid stayed favoured. The figures are rev-vdW-DF2's. Its new cases are too few for a pass. Of 6 processes that grew the metal, it grew it in 3, but all of those are just old cases with one more dose. In 6 that grew an oxide or a nitride, it grew no metal, but nothing else either. For 7 precursors, its temperatures of decomposition were a mean 219 K from the published ones (42% of the absolute temperature; +162 K with its sign), or 120 K (23%; +40 K) if their carbon can become graphite, against 85 K for guessing their median. Many of the published ones are only upper bounds, and one is disputed. On the old cases, which are no test of the changes, it grew the metal in 19 of the 24 that did (RPBE in 4, and rev-vdW-DF2 in 2 if every adsorbate crowds every other), and wrongly in 3 of the 11 that didn't. It was off by 78 K (16%; +58 K) in 18 lowest reported temperatures of growth, against 47 K for guessing, and by 267 K (50%; +255 K) in 8 of decomposition, or 126 K (24%; +37 K) with graphite, against 86 K. Temperatures outside 50 to 650 °C count as those ends, and without graphite 9 of the 15 precursors didn't decompose below 650 °C. Most of the processes that grew the metal burn the ligands of Ru, Rh or Ir, and none confirms the model's growth from a chloride, or of a silicide or an aluminide.", "Against the tabulated enthalpies of 26 whole reactions of 12 precursors (halides, carbonyls and RuO₄), for each molecule of precursor, the mean absolute error was 1.57 eV (47% of the mean size) in rev-vdW-DF2, 1.59 (47%) in r²SCAN+rVV10, 1.94 (57%) in optB88-vdW and 1.76 (52%) in RPBE. Every one was too far uphill in every method, so the methods' spread doesn't show this error. VASP repeated three of them in all but RPBE, and was a further 0.05 to 0.36 eV uphill (2% to 13% of the error). In rev-vdW-DF2, 93 differences between them of over 0.3 eV (5.1 on average) were 15% off, and 95% had the right sign. So rev-vdW-DF2 missed our pass mark (0.5 eV and 15%). For 3 that burn two precursors' ligands, the mean absolute error was 5.53 eV (8.9% of the mean size) in rev-vdW-DF2, 4.46 (7.1%) in r²SCAN+rVV10, 5.67 (9.1%) in optB88-vdW and 4.88 (7.8%) in RPBE. So rev-vdW-DF2 missed our pass mark (the same).", "Against 15 barriers of small molecules on Ru, Rh, Ir and NiAl, derived from measurements (three are those of functionals that match molecular beams, one of them RPBE), the mean absolute error was 0.41 eV (46% of the mean size) in rev-vdW-DF2, 0.50 (55%) in r²SCAN+rVV10, 0.35 (39%) in optB88-vdW and 0.16 (18%) in RPBE. On average rev-vdW-DF2 put the 7 from the gas 0.56 eV (77%) too low, the 5 splittings on the surface 0.29 eV (31%) too low and the 3 recombinations 0.28 eV (22%) too high. In rev-vdW-DF2, 29 differences between them of over 0.2 eV (0.87 on average) were 58% off, and 86% had the right sign. So rev-vdW-DF2 missed our pass mark (0.2 eV and 25%, with differences under 50% off and 85% right in sign). RPBE met it. Trends between faces are barely tested. No measured case had a halogen, a precursor or a large ligand, or was on Mo or a silicide.", "Against 9 binding energies of H, O and small molecules on Ru, Rh and Ir, derived from measurements, the mean absolute error was 0.33 eV (29% of the mean size) in rev-vdW-DF2, 0.49 (43%) in r²SCAN+rVV10, 0.33 (29%) in optB88-vdW and 0.29 (25%) in RPBE. In rev-vdW-DF2, all of them were too strong. RPBE's error is mostly that of NH₃ and two alkanes, which it binds too weakly or not at all. In rev-vdW-DF2, 7 differences between them of over 0.2 eV (0.61 on average) were 25% off, and 100% had the right sign. So rev-vdW-DF2 missed our pass mark (0.2 eV and 25%, with differences under 50% off and 85% right in sign). Trends between faces are barely tested. No measured case had a halogen, a precursor or a large ligand, or was on Mo or a compound."], "this_network": {"fragments": 102, "steps": {"with a saddle": 140, "with no saddle on their lowest proposed path": 1, "with an estimated top": 1}, "layers": 13}, "how_steps_are_given": "Each functional's list is the reaction energy and the barrier (electronic, in eV), and log10 of the rate constant per second at 200, 300 and 400 °C. All are for the bare face, and count from reactants that lie apart, so crowding changes them. A rate is the constant times each reactant's coverage, and a landing's is for one site at its dose's pressure. The bonds and the prefactor are rev-vdW-DF2's, and the prefactor goes with the electronic barrier at 300 °C. The lists of fastest steps rank only scissions, chosen transfers and desorption, and not additions or most other reverse steps, which may be faster.", "cycle": {"simulation": "rev-vdW-DF2's at 375 °C", "outcome": "self-limited growth", "its last cycle's balance for each Rh atom, to two figures, without traces but with side reactions, which an endless supply of gas can make huge": "Rh(acac)(cod)(g) + 61000 HCOOH(g) → Rh(s) + 16000 CO2(g) + 46000 CO(g) + 16000 H2(g) + 46000 H2O(g)", "route": "One closed route along that cycle's net flows, for one unit of Rh. Others run beside it, so its net reaction needn't be the balance.", "net": {"reaction": "Rh(acac)(cod)(g) + 22 HCOOH(g) → Rh(s) + 35 CO(g) + 41/2 H2(g) + 11 H2O(g)", "electronic energy, and free energy at 200, 300 and 400 °C with each gas at 1 bar, in eV": {"rev-vdW-DF2": [39.48, 3.63, -2.55, -8.74], "r²SCAN+rVV10": [42.74, 6.89, 0.71, -5.48], "optB88-vdW": [36.85, 1.0, -5.17, -11.36], "RPBE": [32.49, -3.36, -9.54, -15.73]}, "agreement": "The functionals disagree on the sign at 300 °C, where they differ by up to 10.25 eV, or 228% of its mean size.", "by_other_methods": {"about": "Enthalpy at 298 K, partly from measurement. The gases and the solid's free atoms are in each method, in Gaussians, with rev-vdW-DF2's vibrations. The atoms condense by their elements' measured enthalpies of sublimation (CRC Handbook, 2000), and a compound forms from its elements in rev-vdW-DF2. It has no spin–orbit coupling, whose lowering of a heavy atom would put deposition further downhill. No rate or simulation uses it. Against the tabulated enthalpies of 12 reductions of gaseous halides and oxides by H₂, the mean absolute error was 0.46 eV (20% of the mean size) in ωB97M-V, 0.55 (23%) in ωB97M(2) and 0.35 (15%) in CCSD(T). So ωB97M-V missed our pass mark (0.5 eV and 15%). On the 26 reactions by which the slabs' methods were checked, the mean absolute error was 0.72 eV (21% of the mean size) in ωB97M-V, 0.85 (25%) in ωB97M(2) and 0.32 (9.4%) in CCSD(T). On the 3 that burn ligands, the mean absolute error was 1.68 eV (2.7% of the mean size) in ωB97M-V, 1.68 (2.7%) in ωB97M(2) and 0.32 (2.1%) in CCSD(T) (on the 1 that gave a value). No scored case had Rh or Ir.", "enthalpy_at_25_°C_eV": {"CCSD(T)": 20.43, "ωB97M-V": 23.09, "ωB97M(2)": 22.36}}}, "doses": [{"dose": "Rh(acac)(cod)", "sum": "Rh(acac)(cod)(g) → Rh(s) + 2 CCHCC* + 2 CO(g) + 17/2 H2(g) + 3 C*", "steps": [{"step": "Rh(acac)(cod)(g) → Rh(acac)(cod)*", "rev-vdW-DF2": [-3.51, 0.0, 3.7, 3.6, 3.6], "r²SCAN+rVV10": [-4.26, 0.0, 3.7, 3.6, 3.6], "optB88-vdW": [-3.45, 0.0, 3.7, 3.6, 3.6], "RPBE": [-0.16, 0.0, -0.2, -0.6, -0.8]}, {"step": "Rh(acac)(cod)* → Rh(cyclo[CCH2CH2CHCHCH2CH2CH])(acac)* + H*", "rev-vdW-DF2": [-0.44, 0.27, 11.4, 11.8, 12.0], "r²SCAN+rVV10": [-0.45, 0.3, 11.1, 11.5, 11.8], "optB88-vdW": [-0.32, 0.26, 11.4, 11.8, 12.1], "RPBE": [-0.3, 0.28, 11.3, 11.7, 12.0], "bonds_at_the_saddle": "C–H 1.59 Å", "log10_prefactor": 14.1}, {"step": "Rh(cyclo[CCH2CH2CHCHCH2CH2CH])(acac)* → Rh(acac)* + cyclo[CCH2CH2CHCHCH2CH2CH]*", "rev-vdW-DF2": [-0.37, 0.07, 11.8, 11.9, 12.0], "r²SCAN+rVV10": [-0.42, 0.08, 11.7, 11.9, 12.0], "optB88-vdW": [-0.36, 0.06, 11.9, 12.1, 12.1], "RPBE": [-0.62, 0.04, 12.2, 12.3, 12.3], "bonds_at_the_saddle": "Rh–C 2.47 Å", "log10_prefactor": 12.6}, {"step": "cyclo[CCH2CH2CHCHCH2CH2CH]* → cyclo[CCH2CH2CHCHCHCH2CH]* + H*", "rev-vdW-DF2": [-0.31, 0.43, 9.3, 10.0, 10.4], "r²SCAN+rVV10": [-0.32, 0.47, 9.0, 9.7, 10.2], "optB88-vdW": [-0.29, 0.49, 8.8, 9.5, 10.0], "RPBE": [-0.15, 0.58, 7.8, 8.7, 9.3], "bonds_at_the_saddle": "C–H 1.46 Å", "log10_prefactor": 13.8}, {"step": "cyclo[CCH2CH2CHCHCHCH2CH]* → cyclo[CCCH2CH2CHCHCHCH2]* + H*", "rev-vdW-DF2": [-0.58, 0.37, 10.1, 10.6, 11.0], "r²SCAN+rVV10": [-0.76, 0.28, 11.1, 11.4, 11.7], "optB88-vdW": [-0.51, 0.46, 9.1, 9.8, 10.3], "RPBE": [-0.33, 0.65, 7.1, 8.2, 8.9], "bonds_at_the_saddle": "C–H 1.50 Å", "log10_prefactor": 13.9}, {"step": "cyclo[CCCH2CH2CHCHCHCH2]* → cyclo[CCCH2CH2CCHCHCH2]* + H*", "rev-vdW-DF2": [0.28, 0.83, 6.3, 7.5, 8.3], "r²SCAN+rVV10": [0.26, 0.84, 6.2, 7.5, 8.3], "optB88-vdW": [0.42, 0.99, 4.6, 6.1, 7.2], "RPBE": [0.66, 1.23, 2.1, 4.0, 5.4], "bonds_at_the_saddle": "C–H 1.62 Å", "log10_prefactor": 14.8}, {"step": "cyclo[CCCH2CH2CCHCHCH2]* → cyclo[CCCH2CHCCHCHCH2]* + H*", "rev-vdW-DF2": [-0.13, 0.61, 7.7, 8.7, 9.3], "r²SCAN+rVV10": [-0.19, 0.63, 7.5, 8.5, 9.2], "optB88-vdW": [-0.06, 0.69, 6.9, 8.0, 8.8], "RPBE": [-0.01, 0.71, 6.7, 7.8, 8.6], "bonds_at_the_saddle": "C–H 1.59 Å", "log10_prefactor": 14.1}, {"step": "Rh(acac)* → Rh(CH3C(O)CHC(CH2)O)* + H*", "rev-vdW-DF2": [-0.56, 0.42, 9.5, 10.0, 10.4], "r²SCAN+rVV10": [-0.66, 0.42, 9.6, 10.1, 10.5], "optB88-vdW": [-0.5, 0.51, 8.6, 9.3, 9.8], "RPBE": [-0.29, 0.55, 8.2, 9.0, 9.5], "bonds_at_the_saddle": "C–H 1.44 Å", "log10_prefactor": 13.8}, {"step": "Rh(CH3C(O)CHC(CH2)O)* → Rh* + CH3C(O)CHC(CH2)O*", "rev-vdW-DF2": [0.36, 1.07, 2.0, 4.0, 5.3], "r²SCAN+rVV10": [0.38, 1.02, 2.5, 4.3, 5.7], "optB88-vdW": [0.37, 1.06, 2.1, 4.0, 5.4], "RPBE": [0.27, 1.01, 2.6, 4.5, 5.8], "bonds_at_the_saddle": "Rh–O 3.00 Å", "log10_prefactor": 13.3}, {"step": "cyclo[CCCH2CHCCHCHCH2]* → cyclo[CCCH2CHCCCHCH2]* + H*", "rev-vdW-DF2": [-0.33, 0.27, 10.9, 11.3, 11.6], "r²SCAN+rVV10": [-0.38, 0.26, 11.0, 11.4, 11.6], "optB88-vdW": [-0.3, 0.31, 10.5, 11.0, 11.3], "RPBE": [-0.32, 0.29, 10.7, 11.1, 11.4], "bonds_at_the_saddle": "C–H 1.58 Å", "log10_prefactor": 13.7}, {"step": "cyclo[CCCH2CHCCCHCH2]* → CCHCH2CCCH2CHC*", "rev-vdW-DF2": [-0.37, 0.92, 4.0, 5.6, 6.8], "r²SCAN+rVV10": [-0.47, 0.91, 4.1, 5.7, 6.9], "optB88-vdW": [-0.29, 0.95, 3.6, 5.4, 6.6], "RPBE": [-0.28, 0.92, 3.9, 5.6, 6.8], "bonds_at_the_saddle": "C–C 1.94 Å", "log10_prefactor": 13.7}, {"step": "CH3C(O)CHC(CH2)O* → CH2C(O)CHC(CH2)O* + H*", "rev-vdW-DF2": [-0.23, 0.53, 8.3, 9.0, 9.6], "r²SCAN+rVV10": [-0.37, 0.48, 8.8, 9.4, 9.9], "optB88-vdW": [-0.19, 0.59, 7.7, 8.5, 9.2], "RPBE": [0.18, 0.84, 5.0, 6.4, 7.3], "bonds_at_the_saddle": "C–H 1.42 Å", "log10_prefactor": 13.7}, {"step": "CH2C(O)CHC(CH2)O* → CH2C(O)CHC(CH)O* + H*", "rev-vdW-DF2": [-0.08, 0.58, 8.1, 9.0, 9.6], "r²SCAN+rVV10": [-0.18, 0.55, 8.4, 9.3, 9.8], "optB88-vdW": [0.03, 0.69, 6.9, 8.0, 8.8], "RPBE": [0.11, 0.78, 6.0, 7.3, 8.1], "bonds_at_the_saddle": "C–H 1.61 Å", "log10_prefactor": 14.1}, {"step": "CCHCH2CCCH2CHC* → CCHCH2CCCHCHC* + H*", "rev-vdW-DF2": [-0.51, 0.56, 8.4, 9.3, 9.9], "r²SCAN+rVV10": [-0.62, 0.53, 8.8, 9.6, 10.1], "optB88-vdW": [-0.47, 0.63, 7.6, 8.6, 9.3], "RPBE": [-0.52, 0.56, 8.4, 9.3, 9.9], "bonds_at_the_saddle": "C–H 1.52 Å", "log10_prefactor": 14.2}, {"step": "CH2C(O)CHC(CH)O* → CH2C(O)CHC(C)O* + H*", "rev-vdW-DF2": [-0.25, 0.59, 8.3, 9.2, 9.8], "r²SCAN+rVV10": [-0.29, 0.62, 8.0, 9.0, 9.6], "optB88-vdW": [-0.18, 0.69, 7.2, 8.3, 9.1], "RPBE": [-0.32, 0.57, 8.6, 9.4, 10.0], "bonds_at_the_saddle": "C–H 1.46 Å", "log10_prefactor": 14.4}, {"step": "CCHCH2CCCHCHC* → CCH2CHC* + CCHCHC*", "rev-vdW-DF2": [-0.07, 1.6, -3.7, -0.7, 1.4], "r²SCAN+rVV10": [-0.24, 1.55, -3.2, -0.3, 1.7], "optB88-vdW": [0.0, 1.69, -4.6, -1.5, 0.7], "RPBE": [-0.09, 1.65, -4.2, -1.1, 1.0], "bonds_at_the_saddle": "C–C 1.97 Å", "log10_prefactor": 13.4}, {"step": "CH2C(O)CHC(C)O* → CHC(O)CHC(C)O* + H*", "rev-vdW-DF2": [0.17, 0.86, 5.3, 6.6, 7.6], "r²SCAN+rVV10": [0.09, 0.85, 5.4, 6.7, 7.7], "optB88-vdW": [0.29, 0.99, 4.0, 5.6, 6.7], "RPBE": [0.39, 1.09, 2.9, 4.7, 6.0], "bonds_at_the_saddle": "C–H 1.61 Å", "log10_prefactor": 14.2}, {"step": "CHC(O)CHC(C)O* → CC(O)CHC(C)O* + H*", "rev-vdW-DF2": [-0.59, 0.54, 9.0, 9.8, 10.4], "r²SCAN+rVV10": [-0.66, 0.52, 9.1, 9.9, 10.4], "optB88-vdW": [-0.49, 0.62, 8.1, 9.0, 9.7], "RPBE": [-0.63, 0.51, 9.3, 10.0, 10.6], "bonds_at_the_saddle": "C–H 1.53 Å", "log10_prefactor": 14.5}, {"step": "CC(O)CHC(C)O* → CHC(C)O* + CCO*", "rev-vdW-DF2": [0.15, 1.38, 0.2, 2.7, 4.5], "r²SCAN+rVV10": [0.2, 1.6, -2.2, 0.8, 2.8], "optB88-vdW": [0.11, 1.29, 1.1, 3.5, 5.1], "RPBE": [-0.28, 1.0, 4.3, 6.1, 7.3], "bonds_at_the_saddle": "C–C 1.95 Å", "log10_prefactor": 14.8}, {"step": "CCH2CHC* → CCHCHC* + H*", "rev-vdW-DF2": [-0.33, 0.63, 8.0, 8.9, 9.6], "r²SCAN+rVV10": [-0.41, 0.62, 8.1, 9.0, 9.6], "optB88-vdW": [-0.25, 0.74, 6.9, 8.0, 8.7], "RPBE": [-0.19, 0.75, 6.7, 7.8, 8.6], "bonds_at_the_saddle": "C–H 1.41 Å", "log10_prefactor": 14.4}, {"step": "CHC(C)O* → CCO* + CH*", "rev-vdW-DF2": [-0.44, 0.91, 4.3, 5.9, 7.1], "r²SCAN+rVV10": [-0.55, 0.96, 3.8, 5.5, 6.7], "optB88-vdW": [-0.31, 1.03, 3.0, 4.9, 6.2], "RPBE": [-0.28, 1.11, 2.2, 4.2, 5.6], "bonds_at_the_saddle": "C–C 1.88 Å", "log10_prefactor": 13.9}, {"step": "CCHCHC* → CCHCC* + H*", "times": "2", "rev-vdW-DF2": [0.57, 1.16, 3.1, 5.0, 6.3], "r²SCAN+rVV10": [0.58, 1.22, 2.5, 4.5, 5.9], "optB88-vdW": [0.7, 1.3, 1.6, 3.7, 5.2], "RPBE": [0.71, 1.31, 1.5, 3.6, 5.2], "bonds_at_the_saddle": "C–H 1.64 Å", "log10_prefactor": 15.2}, {"step": "CCO* → CO* + C*", "times": "2", "rev-vdW-DF2": [-0.96, 0.45, 8.7, 9.5, 10.1], "r²SCAN+rVV10": [-1.08, 0.47, 8.5, 9.4, 10.0], "optB88-vdW": [-0.93, 0.45, 8.7, 9.5, 10.1], "RPBE": [-1.0, 0.44, 8.8, 9.6, 10.2], "bonds_at_the_saddle": "C–C 1.90 Å", "log10_prefactor": 13.5}, {"step": "CO* → CO(g)", "times": "2", "rev-vdW-DF2": [2.17, 2.17, -6.7, -2.8, -0.1], "r²SCAN+rVV10": [2.37, 2.37, -8.8, -4.5, -1.6], "optB88-vdW": [2.11, 2.11, -6.1, -2.3, 0.3], "RPBE": [1.76, 1.76, -2.3, 0.9, 3.0], "log10_prefactor": 16.3}, {"step": "CH* → C* + H*", "rev-vdW-DF2": [-0.16, 0.72, 6.8, 7.9, 8.7], "r²SCAN+rVV10": [-0.24, 0.72, 6.8, 7.9, 8.7], "optB88-vdW": [-0.09, 0.81, 5.8, 7.1, 8.0], "RPBE": [-0.11, 0.77, 6.2, 7.5, 8.3], "bonds_at_the_saddle": "C–H 1.37 Å", "log10_prefactor": 14.2}, {"step": "2 H* → H2*, with no saddle by assumption", "times": "17/2", "note": "Many starts of H2* fell apart as they relaxed on the learned potential PET-MAD, so the simulation lets it split and rejoin with no saddle, beside any path that has one. DFT didn't test that.", "reaction_energy_eV": {"rev-vdW-DF2": 0.54, "r²SCAN+rVV10": 0.6, "optB88-vdW": 0.52, "RPBE": 0.48}}, {"step": "H2* → H2(g)", "times": "17/2", "rev-vdW-DF2": [0.59, 0.59, 8.3, 9.3, 10.0], "r²SCAN+rVV10": [0.75, 0.75, 6.5, 7.8, 8.7], "optB88-vdW": [0.52, 0.52, 9.0, 9.8, 10.4], "RPBE": [0.38, 0.38, 10.5, 11.1, 11.5], "log10_prefactor": 14.4}, {"step": "Rh* → Rh(s)", "reaction_energy_eV": {"rev-vdW-DF2": -0.4, "r²SCAN+rVV10": -0.39, "optB88-vdW": -0.38, "RPBE": -0.34}}]}, {"dose": "HCOOH", "sum": "22 HCOOH(g) + 2 CCHCC* + 3 C* → 33 CO(g) + 12 H2(g) + 11 H2O(g)", "steps": [{"step": "HCOOH(g) → HCOOH*", "times": "22", "rev-vdW-DF2": [-1.0, 0.0, 5.1, 5.0, 5.0], "r²SCAN+rVV10": [-1.19, 0.0, 5.1, 5.0, 5.0], "optB88-vdW": [-1.03, 0.0, 5.1, 5.0, 5.0], "RPBE": [-0.38, 0.0, 5.1, 4.9, 4.6]}, {"step": "CCHCC* → CCHC* + C*", "times": "2", "rev-vdW-DF2": [-0.58, 0.91, 3.8, 5.4, 6.6], "r²SCAN+rVV10": [-0.74, 0.92, 3.6, 5.3, 6.5], "optB88-vdW": [-0.57, 0.94, 3.4, 5.2, 6.4], "RPBE": [-0.64, 0.88, 4.0, 5.7, 6.8], "bonds_at_the_saddle": "C–C 1.96 Å", "log10_prefactor": 13.4}, {"step": "HCOOH* → COOH* + H*", "times": "22", "rev-vdW-DF2": [-0.56, 0.16, 11.6, 11.7, 11.8], "r²SCAN+rVV10": [-0.69, 0.08, 12.4, 12.3, 12.3], "optB88-vdW": [-0.51, 0.23, 10.8, 11.0, 11.2], "RPBE": [-0.49, 0.25, 10.6, 10.9, 11.1], "bonds_at_the_saddle": "C–H 1.37 Å", "log10_prefactor": 13.1}, {"step": "CCHC* → CHC* + C*", "times": "2", "rev-vdW-DF2": [-0.89, 1.06, 2.3, 4.2, 5.6], "r²SCAN+rVV10": [-1.07, 1.0, 3.0, 4.8, 6.0], "optB88-vdW": [-0.8, 1.21, 0.8, 2.9, 4.5], "RPBE": [-0.83, 1.16, 1.3, 3.4, 4.9], "bonds_at_the_saddle": "C–C 1.80 Å", "log10_prefactor": 13.6}, {"step": "COOH* → CO* + OH*", "times": "22", "rev-vdW-DF2": [-0.97, 0.51, 8.6, 9.5, 10.2], "r²SCAN+rVV10": [-1.05, 0.56, 8.1, 9.1, 9.8], "optB88-vdW": [-0.99, 0.46, 9.1, 9.9, 10.5], "RPBE": [-0.92, 0.47, 9.0, 9.9, 10.4], "bonds_at_the_saddle": "C–O 1.74 Å", "log10_prefactor": 14.0}, {"step": "CHC* → CH* + C*", "times": "2", "rev-vdW-DF2": [-0.02, 1.45, -1.7, 0.9, 2.8], "r²SCAN+rVV10": [-0.16, 1.52, -2.4, 0.3, 2.3], "optB88-vdW": [0.11, 1.52, -2.4, 0.3, 2.3], "RPBE": [0.09, 1.49, -2.1, 0.6, 2.5], "bonds_at_the_saddle": "C–C 1.91 Å", "log10_prefactor": 13.7}, {"step": "CH* → C* + H*", "times": "2", "values": "as above"}, {"step": "2 OH* → H2O* + O*", "times": "11", "rev-vdW-DF2": [0.6, 0.68, 6.3, 7.4, 8.1], "r²SCAN+rVV10": [0.72, 0.75, 5.6, 6.7, 7.6], "optB88-vdW": [0.62, 0.68, 6.3, 7.3, 8.1], "RPBE": [0.54, 0.8, 5.0, 6.3, 7.2], "bonds_at_the_saddle": "O–H 1.30 Å, H–O 1.16 Å", "log10_prefactor": 13.3}, {"step": "H2O* → H2O(g)", "times": "11", "rev-vdW-DF2": [0.65, 0.65, 8.3, 9.4, 10.0], "r²SCAN+rVV10": [0.8, 0.8, 6.8, 8.1, 8.9], "optB88-vdW": [0.65, 0.65, 8.3, 9.3, 10.0], "RPBE": [0.23, 0.23, 12.8, 13.0, 13.1], "log10_prefactor": 15.1}, {"step": "C* + O* → CO*", "times": "11", "rev-vdW-DF2": [-0.45, 1.25, -0.7, 1.6, 3.3], "r²SCAN+rVV10": [-0.34, 1.33, -1.5, 1.0, 2.7], "optB88-vdW": [-0.59, 1.19, 0.0, 2.2, 3.7], "RPBE": [-0.75, 1.32, -1.4, 1.0, 2.8], "bonds_at_the_saddle": "C–O 2.04 Å", "log10_prefactor": 12.7}, {"step": "CO* → CO(g)", "times": "33", "values": "as above"}, {"step": "2 H* → H2*, with no saddle by assumption", "times": "12", "values": "as above"}, {"step": "H2* → H2(g)", "times": "12", "values": "as above"}]}]}, "competing_reactions": {"fastest_steps_of_each_reactant_and_ligand": {"Rh(acac)(cod)*": [{"step": "Rh(acac)(cod)* → Rh(cyclo[CCH2CH2CHCHCH2CH2CH])(acac)* + H*", "values": "as above"}, {"step": "Rh(acac)(cod)* → Rh(cyclo[CH2CH2CHCHCH2CHCHCH])(acac)* + H*", "rev-vdW-DF2": [-0.77, 0.4, 10.0, 10.5, 10.9], "r²SCAN+rVV10": [-0.81, 0.38, 10.2, 10.7, 11.1], "optB88-vdW": [-0.8, 0.51, 8.9, 9.6, 10.2], "RPBE": [-0.84, 0.5, 8.9, 9.7, 10.2], "bonds_at_the_saddle": "C–H 1.46 Å", "log10_prefactor": 14.1}, {"step": "Rh(acac)(cod)* → Rh(cod)* + acac*", "rev-vdW-DF2": [-0.76, 0.23, 9.9, 10.3, 10.6], "r²SCAN+rVV10": [-0.7, 0.29, 9.2, 9.7, 10.1], "optB88-vdW": [-0.8, 0.22, 10.0, 10.4, 10.7], "RPBE": [-1.26, 0.25, 9.7, 10.1, 10.5], "bonds_at_the_saddle": "Rh–O 3.16 Å", "log10_prefactor": 12.3}, {"step": "Rh(acac)(cod)* → Rh(acac)(cod)(g)", "rev-vdW-DF2": [3.51, 3.51, -18.9, -12.2, -7.6], "r²SCAN+rVV10": [4.26, 4.26, -26.8, -18.8, -13.2], "optB88-vdW": [3.45, 3.45, -18.3, -11.7, -7.2], "RPBE": [0.16, 0.16, 13.0, 13.1, 13.1], "log10_prefactor": 18.6}], "HCOOH*": [{"step": "HCOOH* → COOH* + H*", "values": "as above"}, {"step": "HCOOH* → HCOO* + H*", "rev-vdW-DF2": [-0.83, 0.37, 10.5, 10.9, 11.1], "r²SCAN+rVV10": [-0.97, 0.32, 11.0, 11.3, 11.5], "optB88-vdW": [-0.83, 0.38, 10.4, 10.8, 11.1], "RPBE": [-0.75, 0.57, 8.4, 9.1, 9.7], "bonds_at_the_saddle": "O–H 1.40 Å", "log10_prefactor": 14.1}, {"step": "acac* + HCOOH* → Hacac* + HCOO*", "rev-vdW-DF2": [-0.58, 0.13, 9.9, 10.1, 10.3], "r²SCAN+rVV10": [-0.63, 0.1, 10.2, 10.4, 10.5], "optB88-vdW": [-0.56, 0.12, 10.0, 10.2, 10.4], "RPBE": [-0.53, 0.31, 8.0, 8.5, 8.9], "bonds_at_the_saddle": "O–H 1.51 Å, O–H 1.05 Å", "log10_prefactor": 11.3}, {"step": "HCOOH* → HCOOH(g)", "rev-vdW-DF2": [1.0, 1.0, 6.0, 7.8, 8.9], "r²SCAN+rVV10": [1.19, 1.19, 3.9, 6.0, 7.5], "optB88-vdW": [1.03, 1.03, 5.7, 7.5, 8.7], "RPBE": [0.38, 0.38, 12.6, 13.1, 13.1], "log10_prefactor": 16.5}], "acac*": [{"step": "acac* + HCOOH* → Hacac* + HCOO*", "values": "as above"}, {"step": "acac* → CH3C(O)CHC(CH2)O* + H*", "rev-vdW-DF2": [-0.22, 0.56, 7.7, 8.5, 9.0], "r²SCAN+rVV10": [-0.31, 0.52, 8.1, 8.8, 9.3], "optB88-vdW": [-0.15, 0.68, 6.4, 7.4, 8.2], "RPBE": [0.04, 0.82, 4.9, 6.2, 7.1], "bonds_at_the_saddle": "C–H 1.45 Å", "log10_prefactor": 13.4}], "cod*": [{"step": "cod* → cyclo[CH2CH2CHCHCH2CHCHCH]* + H*", "rev-vdW-DF2": [-0.4, 0.34, 10.2, 10.6, 10.9], "r²SCAN+rVV10": [-0.5, 0.29, 10.7, 11.0, 11.2], "optB88-vdW": [-0.35, 0.43, 9.2, 9.8, 10.2], "RPBE": [-0.14, 0.59, 7.5, 8.4, 9.0], "bonds_at_the_saddle": "C–H 1.37 Å", "log10_prefactor": 13.6}, {"step": "cod* → cyclo[CCH2CH2CHCHCH2CH2CH]* + H*", "rev-vdW-DF2": [-0.22, 0.4, 9.7, 10.2, 10.6], "r²SCAN+rVV10": [-0.31, 0.39, 9.8, 10.3, 10.6], "optB88-vdW": [-0.05, 0.56, 8.0, 8.8, 9.4], "RPBE": [0.02, 0.67, 6.9, 7.8, 8.5], "bonds_at_the_saddle": "C–H 1.57 Å", "log10_prefactor": 13.8}, {"step": "cod* → cod(g)", "rev-vdW-DF2": [2.73, 2.73, -10.5, -5.5, -2.0], "r²SCAN+rVV10": [3.17, 3.17, -15.2, -9.4, -5.3], "optB88-vdW": [2.69, 2.69, -10.1, -5.2, -1.7], "RPBE": [0.95, 0.95, 8.3, 10.1, 11.2], "log10_prefactor": 18.5}]}, "the_precursor_alone": {"about": "One dose and purge of the precursor on the clean face at 400 °C, in rev-vdW-DF2's simulation.", "gases_given_off_less_taken_up_per_nm2": {"H2(g)": 12, "CO(g)": 2.9, "Rh(acac)(cod)(g)": -1.4}, "left_on_each_nm2": {"CCHCC*": 2.7, "CCHC*": 1.1, "C*": 0.86, "C2*": 0.26, "CCHCHC*": 0.12}, "one_of_its_routes": "Rh(acac)(cod)(g) → Rh(s) + 2 CCHCC* + 2 CO(g) + 17/2 H2(g) + 3 C*", "steps": [{"step": "Rh(acac)(cod)(g) → Rh(acac)(cod)*", "values": "as above"}, {"step": "Rh(acac)(cod)* → Rh(cyclo[CCH2CH2CHCHCH2CH2CH])(acac)* + H*", "values": "as above"}, {"step": "Rh(cyclo[CCH2CH2CHCHCH2CH2CH])(acac)* → Rh(acac)* + cyclo[CCH2CH2CHCHCH2CH2CH]*", "values": "as above"}, {"step": "cyclo[CCH2CH2CHCHCH2CH2CH]* → cyclo[CCH2CH2CHCHCHCH2CH]* + H*", "values": "as above"}, {"step": "cyclo[CCH2CH2CHCHCHCH2CH]* → cyclo[CCCH2CH2CHCHCHCH2]* + H*", "values": "as above"}, {"step": "cyclo[CCCH2CH2CHCHCHCH2]* → cyclo[CCCH2CH2CCHCHCH2]* + H*", "values": "as above"}, {"step": "cyclo[CCCH2CH2CCHCHCH2]* → cyclo[CCCH2CHCCHCHCH2]* + H*", "values": "as above"}, {"step": "Rh(acac)* → Rh(CH3C(O)CHC(CH2)O)* + H*", "values": "as above"}, {"step": "Rh(CH3C(O)CHC(CH2)O)* → Rh* + CH3C(O)CHC(CH2)O*", "values": "as above"}, {"step": "cyclo[CCCH2CHCCHCHCH2]* → cyclo[CCCH2CHCCCHCH2]* + H*", "values": "as above"}, {"step": "cyclo[CCCH2CHCCCHCH2]* → CCHCH2CCCH2CHC*", "values": "as above"}, {"step": "CH3C(O)CHC(CH2)O* → CH2C(O)CHC(CH2)O* + H*", "values": "as above"}, {"step": "CH2C(O)CHC(CH2)O* → CH2C(O)CHC(CH)O* + H*", "values": "as above"}, {"step": "CCHCH2CCCH2CHC* → CCHCH2CCCHCHC* + H*", "values": "as above"}, {"step": "CH2C(O)CHC(CH)O* → CH2C(O)CHC(C)O* + H*", "values": "as above"}, {"step": "CCHCH2CCCHCHC* → CCH2CHC* + CCHCHC*", "values": "as above"}, {"step": "CH2C(O)CHC(C)O* → CHC(O)CHC(C)O* + H*", "values": "as above"}, {"step": "CHC(O)CHC(C)O* → CC(O)CHC(C)O* + H*", "values": "as above"}, {"step": "CC(O)CHC(C)O* → CHC(C)O* + CCO*", "values": "as above"}, {"step": "CCH2CHC* → CCHCHC* + H*", "values": "as above"}, {"step": "CHC(C)O* → CCO* + CH*", "values": "as above"}, {"step": "CCHCHC* → CCHCC* + H*", "times": "2", "values": "as above"}, {"step": "CCO* → CO* + C*", "times": "2", "values": "as above"}, {"step": "CO* → CO(g)", "times": "2", "values": "as above"}, {"step": "CH* → C* + H*", "values": "as above"}, {"step": "2 H* → H2*, with no saddle by assumption", "times": "17/2", "values": "as above"}, {"step": "H2* → H2(g)", "times": "17/2", "values": "as above"}, {"step": "Rh* → Rh(s)", "values": "as above"}]}, "by_thermodynamics": {"about": "Each reactant's most favourable overall reaction by itself or with the film, whatever its rate, among the calculated solids and this network's gases, by rev-vdW-DF2's free energy at 300 °C.", "Rh(acac)(cod)": {"reaction": "Rh(acac)(cod)(g) → Rh(s) + 29/4 C(s) + CO2(g) + 19/4 CH4(g)", "electronic energy, and free energy at 200, 300 and 400 °C with each gas at 1 bar, in eV": {"rev-vdW-DF2": [-4.42, -7.87, -8.51, -9.13], "r²SCAN+rVV10": [-4.42, -7.87, -8.51, -9.14], "optB88-vdW": [-4.48, -7.93, -8.57, -9.19], "RPBE": [-4.36, -7.81, -8.45, -9.07]}, "agreement": "The functionals agree on the sign at 300 °C, where they differ by up to 0.12 eV, or 1% of its mean size."}, "HCOOH": {"reaction": "HCOOH(g) → 3/4 CO2(g) + 1/4 CH4(g) + 1/2 H2O(g)", "electronic energy, and free energy at 200, 300 and 400 °C with each gas at 1 bar, in eV": {"rev-vdW-DF2": [-0.48, -0.78, -0.84, -0.9], "r²SCAN+rVV10": [-0.51, -0.81, -0.87, -0.93], "optB88-vdW": [-0.5, -0.8, -0.86, -0.92], "RPBE": [-0.62, -0.92, -0.98, -1.04]}, "agreement": "The functionals agree on the sign at 300 °C, where they differ by up to 0.14 eV, or 16% of its mean size."}}, "decomposition_in_the_gas": {"method": "Single points in Gaussian bases in our DFT code, on PBE0-D3(BJ) structures, for the single steps that a search with the learned potential OrbMol-v2 found likeliest. Saddles have transition-state theory's rates, and bonds that break without one a ceiling, from rejoining at every collision. The rates are for 10 Pa of the vapour in 100 Pa of N2, and are forward ones alone, so less is lost where the products rejoin. Surfaces, chains and routes of several steps aren't counted, and can be far faster. Against 5 measured rates of silanes' and aluminium alkyls' eliminations at high pressure, the rates were off by a mean factor of 18.1 in ωB97M-V, 19.8 in PBE0-D3(BJ) and 86.0 in r²SCAN-D4. As free-energy barriers, in ωB97M-V, 8 differences between them of over 0.2 eV (0.68 on average) were 29% off, and 100% had the right sign. So ωB97M-V missed our pass mark (tenfold, with differences under 50% off and 85% right in sign). No transition metal's rate was checked, nor the slowing at low pressure. These rates aren't in the simulation.", "Rh(acac)(cod)": {"fastest_at_400_°C": "Rh(acac)(cod) → Rh(CH3)(cod) + CH3C(O)CHCO", "doubts": ["A cyclic diene can pass its hydrogens to the metal and on to another ligand, or lose them as H2, in several steps, which the total lacks."], "log10 of a ceiling on the calculated channels' forward rate per second at 200, 300 and 400 °C": {"ωB97M-V": [-12.1, -6.2, -2.0], "PBE0-D3(BJ)": [-12.2, -6.2, -2.1], "r²SCAN-D4": [-12.0, -6.1, -1.9], "ωB97M(2)": [-13.1, -7.0, -2.7], "CCSD(T)": [-12.6, -6.6, -2.4]}}, "HCOOH": {"fastest_at_400_°C": "HCOOH → H2O + CO", "log10 of the calculated channels' forward rate per second at 200, 300 and 400 °C": {"ωB97M-V": [-18.4, -13.1, -9.4], "PBE0-D3(BJ)": [-18.0, -12.8, -9.1], "r²SCAN-D4": [-16.7, -11.7, -8.2], "ωB97M(2)": [-18.3, -13.0, -9.3], "CCSD(T)": [-18.4, -13.1, -9.3]}}}}, "simulated_growth": {"about": "Simulated every 25 °C. Growth is the metal's atoms a nm² in the last cycle, and counts from 0.15. It's unlimited, as in chemical vapour deposition, if it's over 30 or if a dose of the precursor by itself still deposits over a quarter as much after 200 to 1,900 s of it, on the shared steps, which lack any traps or routes that this cycle's add. That deposit may then still be changing, by tenfold or more. What one reactant deposits otherwise is named at about that share, and etching is a net loss of the metal. Such rates assume an endless supply of gas. Self-limited growth needn't be saturated, since the cycle may clear the residues that stop a reactant by itself. A window is where growth is self-limited, the metal's share of the deposit is within 9 at.% of the film's, the precursor doesn't go on depositing with its residues, and no foreign solid is named. One is named only if it's favoured at the end of every dose (in unlimited growth, of the precursor's), among the elements and the incomplete set of compounds, nearly all binary, that were calculated. The face also has to hold over one atom a nm² of each of its foreign elements, even if only in whole ligands, so a solid may be favoured within a window too. Of several, the one that gains most for each of its atoms is named, though another may be more stable. Where the cycles swing, and no solid passes that test in all of them, one that passes it in over half of them is named. All four functionals put every checked deposition from a halide, a carbonyl or RuO4 too far uphill, by about half of its enthalpy's mean size, so a lack of growth, or etching, may be false even where they agree.", "doubt": "In the model all sites are alike, and each fragment and top has the best place that was found, so on this face every site can act as the step's edge, and the terraces have no paths of their own. As the precursor lands, a ligand already lets go of much of its hold on the metal, so its binding includes that, and its first barriers aren't those of the whole molecule. Whether a search finds such a form is partly chance, and can make similar precursors' binding differ by over 2 eV. The precursor's carbon has no sink in the model's main runs, so any that stays shuts the face, and limits the growth by assumption. A lack of deposition by the precursor alone, or a window's upper end, is therefore no sign that it's stable. In the other limit, if its carbon can also become graphite with no barrier, which may be too easy, the precursor alone first goes on depositing at 275 °C in rev-vdW-DF2. Only bare C atoms and chains become graphite, so any other fragments can jam the face, and delay that by over 100 K.", "rev-vdW-DF2": {"outcomes": {"50 to 250 °C": "no growth of Rh, with solid C favoured", "275 to 325 °C": "self-limited growth, with solid C favoured", "350 to 650 °C": "self-limited growth"}, "°C": [100, 150, 200, 250, 300, 350, 400], "Rh in a cycle": [0, 0, 0, 0.012, 0.65, 1.4, 1.4], "Rh from the precursor alone, with no sink for its carbon": [0, 0, 0, 0, 0, 0, 0], "Rh from the precursor alone, if its residues can form solids, and its carbon graphite, with no barrier": [0, 0, 0, 0, 3.1, 3.8, 12], "C left in broken ligands by its first dose": [18, 17, 17, 17, 16, 16, 16], "at_250_°C_where_the_cycles_give_no_growth": {"left_on_each_nm2": {"CCHC*": 5.3, "O*": 1.2, "CHCHC*": 0.096}, "most_limiting_step": "H2* → H2(g), in the dose and purge of HCOOH. Its barrier on the bare face is 0.59 eV. Made ten times faster both ways, it raises the growth a few cycles later from 0.012 to 0.081, the most of 52 tried that pile up no residue. Over the last 20 of 200 more cycles the mean growth is 0.1 with that haste, and 0.012 without."}}, "r²SCAN+rVV10": {"outcomes": {"50 to 275 °C": "no growth of Rh, with solid C favoured", "300 to 375 °C": "self-limited growth, with solid C favoured", "400 to 650 °C": "self-limited growth"}, "°C": [100, 150, 200, 250, 300, 350, 400], "Rh in a cycle": [0, 0, 0, 0, 0.16, 0.64, 1.3], "Rh from the precursor alone, with no sink for its carbon": [0, 0, 0, 0, 0, 0, 0], "Rh from the precursor alone, if its residues can form solids, and its carbon graphite, with no barrier": [0, 0.012, 0, 0, 0, 2.5, 5.1], "C left in broken ligands by its first dose": [18, 18, 16, 16, 16, 16, 16], "at_275_°C_where_the_cycles_give_no_growth": {"left_on_each_nm2": {"CCHC*": 4.8, "O*": 0.86, "CHCHC*": 0.46, "C2*": 0.12}, "most_limiting_step": "H2* → H2(g), in the dose and purge of HCOOH. Its barrier on the bare face is 0.75 eV. Made ten times faster both ways, it raises the growth a few cycles later from 0.025 to 0.12, the most of 38 tried that pile up no residue. Over the last 20 of 200 more cycles the mean growth is 0.12 with that haste, and 0.025 without."}}, "optB88-vdW": {"outcomes": {"50 to 275 °C": "no growth of Rh, with solid C favoured", "300 to 350 °C": "self-limited growth, with solid C favoured", "375 to 650 °C": "self-limited growth"}, "°C": [100, 150, 200, 250, 300, 350, 400], "Rh in a cycle": [0, 0, 0, 0, 0.61, 0.88, 1.5], "Rh from the precursor alone, with no sink for its carbon": [0, 0, 0, 0, 0, 0, 0], "Rh from the precursor alone, if its residues can form solids, and its carbon graphite, with no barrier": [0, 0, 0, 0.66, 2.9, 4.4, 6.0], "C left in broken ligands by its first dose": [18, 18, 18, 17, 17, 17, 16], "at_275_°C_where_the_cycles_give_no_growth": {"left_on_each_nm2": {"CCHC*": 4.9, "O*": 0.99, "CHCHC*": 0.23, "C2*": 0.18}, "most_limiting_step": "H2* → H2(g), in the dose and purge of HCOOH. Its barrier on the bare face is 0.52 eV. Made ten times faster both ways, it raises the growth a few cycles later from 0.08 to 0.22, the most of 51 tried that pile up no residue. Over the last 20 of 200 more cycles the mean growth is 0.31 with that haste, and 0.08 without."}}, "RPBE": {"outcomes": {"50 to 125 °C": "no growth of Rh, with solid C favoured", "150 to 250 °C": "no growth of Rh", "275 to 650 °C": "self-limited growth"}, "°C": [100, 150, 200, 250, 300, 350, 400], "Rh in a cycle": [0, 0.0062, 0.0085, 0.11, 0.27, 0.33, 0.34], "Rh from the precursor alone, with no sink for its carbon": [0, 0, 0, 0, 0, 0, 0], "Rh from the precursor alone, if its residues can form solids, and its carbon graphite, with no barrier": [0, 0.0066, 0.0087, 0.011, 0.015, 0.019, 0.024], "C left in broken ligands by its first dose": [3.1, 1.9, 1.6, 1.1, 1.1, 1.1, 1.1], "at_250_°C_where_the_cycles_give_no_growth": {"left_on_each_nm2": {"O*": 4.0, "CO*": 0.32}, "most_limiting_step": "CO* → CO(g), in the dose and purge of HCOOH. Its barrier on the bare face is 1.76 eV. Made ten times faster both ways, it raises the growth a few cycles later from 0.11 to 0.22, the most of 42 tried that pile up no residue. Over the last 20 of 200 more cycles the mean growth is 0.22 with that haste, and 0.11 without."}}, "rev-vdW-DF2, if every adsorbate crowds every other": {"50 to 300 °C": "no growth of Rh, with solid C favoured", "325 to 650 °C": "self-limited growth"}}, "one_simulated_cycle": {"about": "Cycle 3 of rev-vdW-DF2's simulation at 375 °C, on each nm². Only the largest amounts are given.", "doses": [{"dose": "Rh(acac)(cod)", "gases_given_off_less_taken_up": {"H2(g)": 12, "CO(g)": 3.4, "Rh(acac)(cod)(g)": -1.4}, "left_after_its_purge": {"CCHCC*": 2.5, "CCHC*": 1.3, "C*": 0.76, "CCHCHC*": 0.25, "C2*": 0.17}}, {"dose": "HCOOH", "gases_given_off_less_taken_up": {"HCOOH(g)": -88000, "CO(g)": 66000, "H2O(g)": 66000, "H2(g)": 22000, "CO2(g)": 22000}, "left_after_its_purge": {"CO*": 0.54, "C*": 0.35}}]}, "simulated_window_up_to_400_°C": {"rev-vdW-DF2": "350 to 400 °C", "r²SCAN+rVV10": "400 °C", "optB88-vdW": "375 to 400 °C", "RPBE": "275 to 400 °C", "agreement": "All have one, and share 400 °C.", "rev-vdW-DF2, if every adsorbate crowds every other": "325 to 400 °C", "what the precursor's own deposition leaves of each window if its carbon can also become graphite with no barrier": {"rev-vdW-DF2": "none", "r²SCAN+rVV10": "none", "optB88-vdW": "none", "RPBE": "275 to 400 °C"}, "caveat": "Within rev-vdW-DF2's window, a long dose of the precursor by itself favours solid C. It might go on decomposing on that solid, which the model can't show, so a real window may end far lower.", "solids_within_a_cycle": "At 375 °C rev-vdW-DF2 favours solid C after Rh(acac)(cod), by 0.79 eV an atom. The model keeps such atoms on top, for another dose to remove, so a real film may be less pure, or that solid.", "self-limited growth, without the window's other conditions": {"rev-vdW-DF2": "275 to 400 °C", "r²SCAN+rVV10": "300 to 400 °C", "optB88-vdW": "300 to 400 °C", "RPBE": "275 to 400 °C"}}}